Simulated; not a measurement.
{"formula": "SrNb8O14", "space_group": "Pbam", "property": "surface energy and band edges", "of": {"face": "(1 1 0)", "terminations": ["half a plane of Sr2O2, with Nb at 0.32 Å beneath it as cut", "half a plane of Sr2O2, with Nb at 0.32 Å beneath it as cut"]}, "method": {"name": "r²SCAN on a slab, with HSE06 for the band edges that are marked so", "program": "dft", "known_error": "In our tests on ten faces, ionisation energies were on average 0.4 eV off in HSE06 and 0.8 in r²SCAN, and up to 1.1 and 1.7 too low (MgO), and seven faces' affinities 0.3 and 0.4 eV off on average, and up to 0.9 and 1.2; the surface energy is untested."}, "notes": ["The band edges given are the crystal's own.", "The surface stress is rough: in our test on one face of a metal, it went from 0.8 to 1.9 N/m with the mesh and the thickness.", "The cut leaves half of one plane on each side, and a face that ends in a whole plane can have very different values.", "The cut breaks 12.2 Sr–O (2.69 to 2.93 Å) and 9.7 Nb–O (1.99 to 2.18 Å) bonds per nm², for the two new faces together.", "The slab's two sides end in the same planes, but their atoms may lie differently, so its energy and stress are their means, and any pair of numbers has one for each.", "The slab is bare and stoichiometric. A learned potential (PET-OMat) chose its cut and starting positions, from which r²SCAN relaxed it, with its middle held. A reconstruction may have been missed."], "caution": "Some of these results are doubtful; see the notes after them.", "values": {"mean_surface_energy_J_per_m2": 1.36, "ionisation_energy_eV": [3.94, 4.13], "electron_affinity_eV": [3.54, 3.72], "ionisation_energy_hse06_eV": [4.26, 4.51], "electron_affinity_hse06_eV": [3.34, 3.59], "work_function_eV": [3.68, 3.87], "mean_tensile_surface_stress_averaged_over_directions_N_per_m": -0.7, "outer_atoms_move_out_from_slab_middle_A": [{"Sr": -0.35, "O": -0.07}, {"Sr": -0.31, "O": 0.67}]}, "structure": {"cell": {"a": 9.255, "b": 10.281, "c": 5.949}, "sites": [["Sr", "2a", 0, 0, 0], ["Nb", "4g", 0.1195, 0.335, 0], ["Nb", "4h", 0.117, 0.8371, 0.5], ["Nb", "8i", 0.1253, 0.5767, 0.2313], ["O", "2b", 0, 0, 0.5], ["O", "2d", 0, 0.5, 0.5], ["O", "4g", 0.2365, 0.1514, 0], ["O", "4h", 0.233, 0.6802, 0.5], ["O", "8i", 0.0057, 0.7537, 0.2466], ["O", "8i", 0.2393, 0.9136, 0.2468]], "relaxed_in": "r²SCAN", "starting_structure": "a measured one from the Crystallography Open Database", "slab": {"atoms": 138, "thickness_A": 20.6, "surface_cell": {"a": 5.95, "b": 13.83, "gamma": 90.0}}}, "ground_state": {"method": "r²SCAN", "program": "dft", "energy_above_hull_meV_per_atom": 0, "magnetic_order": "none"}, "notes_on_the_results": {"notes": ["The slab has no gap, because its faces have states of their own or charge passes between them. Moments or a larger reconstruction could open a gap and lower the energy.", "HSE06 was run on a mesh that is coarse for a slab with no gap, so its band edges are less sure.", "Another cut of this face gives 1.37 J/m², as the mean of its two sides.", "The remaining notes are on the crystal's structure and ground state.", "In r²SCAN, a gap as narrow as this crystal's is often half the real one, or less."]}, "run_times": {"this_property": ["The learned potential PET-OMat, first guess at the structure, which DFT may not use (46 atoms): 14 s on 4 vCPUs (AMD EPYC).", "The learned potential PET-OMat, screening and relaxations of candidate slabs, 4 runs: from 1.9 min (at most 128 atoms, 1 face) to 9.4 min (at most 200 atoms, 8 faces) on 16 vCPUs (AMD EPYC), summing to 20 min.", "r²SCAN relaxation in a fixed cell, 15 runs (cell with vacuum): from 48 s (46 atoms, 12 k-points, 9 steps) to 8.3 min (138 atoms, 21 k-points, 8 steps) on 16 vCPUs (AMD EPYC), summing to 57 min.", "r²SCAN single point, 26 runs: from 22 s (46 atoms, 12 k-points, cell with vacuum) to 12 min (92 atoms, 60 k-points, cell with vacuum) on 16 vCPUs, summing to 1.7 h.", "HSE06 single point with band energies (46 atoms, 45 k-points, bands at 2 k-points): 66 s on 32 vCPUs (AMD EPYC).", "HSE06 single point, 4 runs: from 3.6 min (46 atoms, 45 k-points) to 94 min (92 atoms, 8 k-points, cell with vacuum) on 32 vCPUs (AMD EPYC), summing to 3.9 h.", "HSE06 single point, 2 runs (46 atoms, 12 k-points, cell with vacuum): 31 to 32 min each on 16 vCPUs (AMD EPYC).", "r²SCAN single point with band energies, 3 runs: from 11 s (46 atoms, 45 k-points, bands at 1 k-point) to 4.9 min (92 atoms, 60 k-points, bands at 18 k-points, cell with vacuum) on 16 vCPUs (AMD EPYC), summing to 5.3 min.", "Together these used 190 vCPU-hours.", "These runs were for 5 cuts of its faces together."]}}